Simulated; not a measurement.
{"formula": "C3H5N9", "space_group": "P-1", "property": "refractive index and optical absorption", "method": {"name": "r²SCAN+rVV10 by independent particles, moved to HSE06's gap, without excitons, local fields, phonons or spin–orbit coupling", "program": "dft", "known_error": "In our tests on three crystals of molecules or rare-gas atoms the refractive index was 6 to 9% too high, partly because their relaxed cells are denser than the measured ones."}, "notes": ["Local fields, which are strong in a molecule or a molecular ion, would lower the index most along its bonds, and can halve the birefringence.", "The onsets rest on HSE06's gap, which is too narrow in such crystals, and leave out excitons, which lower a real edge and so take back much of that error, or reverse it. In our two tests, that gap lay 0.3 and 0.4 eV above the measured edge of absorption.", "Coordinates of k are in the reciprocal axes of the conventional cell.", "The remaining notes are on the crystal's structure and ground state.", "In a crystal of molecules, the gap in r²SCAN+rVV10 was typically 35 to 45% narrower than by G₀W₀ in our tests."], "values": {"refractive_index_at_long_wavelengths": 1.72, "electronic_permittivity": 2.95, "refractive_index_at_589_nm": 1.74, "refractive_index_at_589_nm_by_polarisation": {"at 37° from c": 1.6, "at 46° from b": 1.76, "at 43° from a": 1.85}, "birefringence_at_long_wavelengths": 0.241, "birefringence_at_589_nm": 0.255, "abbe_number": 39, "onset_of_direct_absorption_at_1_per_μm_eV": 5.17, "onset_above_band_gap_eV": 0.64, "onset_of_direct_absorption_at_10_per_μm_eV": 5.35, "direct_absorption_at_589_nm_per_μm": 0, "efficiency_of_an_ideal_solar_cell_0.5_μm_thick_by_direct_absorption_percent": 0.0}, "structure": {"cell": {"a": 4.883, "b": 5.846, "c": 11.755, "alpha": 99.2, "beta": 88.46, "gamma": 104.51}, "sites": [["C", "2i", 0.0083, 0.1161, 0.1599], ["C", "2i", 0.176, 0.9598, 0.3848], ["C", "2i", 0.1888, 0.0065, 0.7568], ["H", "2i", 0.2431, 0.7107, 0.9298], ["H", "2i", 0.2112, 0.3185, 0.3966], ["H", "2i", 0.2751, 0.8757, 0.6996], ["H", "2i", 0.3666, 0.1393, 0.8015], ["H", "2i", 0.4503, 0.2292, 0.483], ["N", "2i", 0.0437, 0.1293, 0.6908], ["N", "2i", 0.0525, 0.75, 0.9135], ["N", "2i", 0.0807, 0.5767, 0.3547], ["N", "2i", 0.0979, 0.3723, 0.7084], ["N", "2i", 0.1823, 0.3377, 0.0305], ["N", "2i", 0.2559, 0.7737, 0.4136], ["N", "2i", 0.2786, 0.1177, 0.1497], ["N", "2i", 0.2894, 0.1895, 0.4233], ["N", "2i", 0.3783, 0.2565, 0.0694]], "relaxed_in": "r²SCAN+rVV10", "starting_structure": "a measured one from the Crystallography Open Database"}, "ground_state": {"method": "r²SCAN+rVV10", "program": "dft", "energy_above_hull_meV_per_atom": 284, "magnetic_order": "none"}, "notes_on_the_results": {"notes": ["Every transition is moved up by 1.04 eV, which makes the least direct gap 4.67 eV, as in HSE06. The band gap in HSE06 is 4.53 eV, and without phonons nothing is absorbed between the two.", "The transition across r²SCAN+rVV10's least direct gap, at the zone-boundary point k = (0, 0, 0.5), is weak: its Kane energy 2|p|²/m is 0.04 eV, as a mean over polarisations. The first transition at that point whose mean Kane energy is 1 eV or more lies 2.08 eV higher.", "Direct absorption that is under 1 per μm, but can still matter in a thick piece, begins at the least direct gap of 4.67 eV.", "Some polarisation reaches 1 per μm at 4.92 eV, and at 5.48 eV all of them do, a spread of 0.56 eV. The first polarisation lies at 36° from c and the last at 45° from c, 73° apart.", "Up to 12 eV, the mean ε₂, smoothed by 0.1 eV, has 5 peaks, of which the lowest in energy and the most prominent are 1.3 at 5.5 eV, 4.7 at 7.3 eV, 3.9 at 7.8 eV and 2.8 at 9.1 eV."]}, "run_times": {"this_property": ["HSE06 single point with band energies (34 atoms, 18 k-points, bands at 6 k-points): 13 s on 16 vCPUs (AMD EPYC).", "r²SCAN+rVV10 single point with independent-particle optics (34 atoms, 60 k-points, 30-point k-mesh for the optics, 142 bands, k·p interpolation between the k-points): 24 s on 16 vCPUs (AMD EPYC).", "r²SCAN+rVV10 single point with independent-particle optics (34 atoms, 60 k-points, 1 k-point for the optics, 51 empty bands): 17 s on 16 vCPUs (AMD EPYC).", "Together these used 14 vCPU-minutes."]}}